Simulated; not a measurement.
{"formula": "Co3Ge2", "space_group": "R-3m", "property": "pair of antisites", "of": {"defect": "Co and Ge on each other's sites", "charge": 0}, "method": {"name": "r²SCAN supercell, relaxed in a fixed cell", "program": "dft", "known_error": "It wasn't checked against measurement; in our tests larger cells changed it by up to 0.52 eV, and may change it by more where the two atoms aren't neighbours or leave their sites."}, "notes": ["Two nearby atoms of unlike elements, from among Co and Ge, were exchanged in an antiferromagnetic supercell of 80 atoms that repeats every 9.9 Å, and all atoms were relaxed in the fixed cell.", "An element's sites are numbered in the order in which the structure lists them.", "The remaining notes are on the crystal's structure and ground state.", "r²SCAN puts the magnetic metals Cr, Fe and Co too low in energy beside many of their compounds, so one that has been made can seem unstable, most of all where that element is among its competing phases.", "r²SCAN can give a metal moments that are too large, or that the real one lacks, and can choose the wrong order."], "caution": "The crystal's structure or ground state is in some doubt; see the notes after the results.", "values": {"energy_to_exchange_two_nearby_atoms_eV": 1.83}, "structure": {"cell": {"a": 4.943, "c": 18.397}, "sites": [["Co", "18h", 0.1656, 0.8344, 0.4384], ["Ge", "6c", 0, 0, 0.1176], ["Ge", "6c", 0, 0, 0.3321]], "relaxed_in": "r²SCAN", "starting_structure": "a calculated one from the Open Quantum Materials Database"}, "ground_state": {"method": "r²SCAN", "program": "dft", "energy_above_hull_meV_per_atom": 59, "magnetic_order": "antiferromagnetic"}, "notes_on_the_results": {"notes": ["The cheapest pair is Co–Ge1 (2.48 Å), whose exchange takes 1.83 eV.", "The mean distance to the atoms that were nearest to each site goes from 2.50 to 2.53 Å with Ge on Co's site (7 Co and 4 Ge, which end at 2.34 to 2.76 Å) and from 2.49 to 2.45 Å with Co on Ge1's site (1 Ge and 8 Co, which end at 2.36 to 2.53 Å).", "The exchanged atoms' moments: Co +2.0 μB, against +1.1 on its own site. Each is counted in a sphere whose size follows the atom's shortest bond, so part of a change can come from that. It has a net moment of 1.63 μB.", "A learned potential (PET-OMat) gave DFT its first guesses, and found no other low minimum by pushing the atoms around this pair, leaving aside any in which it goes back. Also relaxed: Co–Ge2 (2.39 Å), 0.26 eV higher; Co–Ge2 (2.42 Å), 0.42 eV higher. That comparison is only on the relaxation's coarser k-points.", "The remaining notes are on the crystal's structure and ground state.", "Learned potentials relaxed some other structures of this formula and put them higher, and DFT didn't calculate them, so one may still be lower."]}, "run_times": {"this_property": ["The learned potential PET-OMat, relaxations of a supercell with an antisite pair (80 atoms, 3 defect positions): 29 s on 16 vCPUs (AMD EPYC).", "r²SCAN relaxation in a fixed cell, 5 runs (80 atoms, 25 k-points, spin-polarised): from 9.3 min to 26 min (both of those: 5 steps) on 16 vCPUs (Intel Xeon), summing to 80 min.", "r²SCAN single point, 4 runs (spin-polarised): from 91 s (20 atoms, 784 k-points) to 21 min (80 atoms, 25 k-points) on 16 vCPUs (Intel Xeon), summing to 37 min.", "r²SCAN single point (20 atoms, 100 k-points, spin-polarised): 39 s on 4 vCPUs (Intel Xeon).", "r²SCAN single point (80 atoms, 196 k-points, spin-polarised): 45 min on 32 vCPUs (Intel Xeon).", "Together these used 55 vCPU-hours.", "Its runs, timed or not, include those on the perfect crystal."]}}